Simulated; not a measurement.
{"formula": "C21H14BrNO", "space_group": "P-1", "property": "spin–orbit splittings at the band edges", "method": {"name": "r²SCAN with spin–orbit coupling", "program": "dft", "known_error": "In our tests on 11 semiconductors with no atom heavier than tellurium, r²SCAN's split-off energies were typically 5% under the measured ones (in Carrier and Wei, arXiv:cond-mat/0403409), while its gaps are usually too narrow, and its spin splittings have had only one test against measurement (Sakano et al., arXiv:1205.3005)."}, "notes": ["The bands, and so the gap, were made self-consistent with spin–orbit coupling, with no atom moved.", "The crystal has an inversion, which with time reversal keeps every level twofold, so no band's spins are split.", "Coordinates of k are in the reciprocal axes of the conventional cell."], "caution": "The crystal's structure or ground state is in some doubt; see the notes after the results.", "structure": {"cell": {"a": 7.223, "b": 9.257, "c": 12.693, "alpha": 95.81, "beta": 98.66, "gamma": 112.07}, "sites": [["C", "2i", 0.0021, 0.3946, 0.2929], ["C", "2i", 0.0165, 0.1316, 0.3757], ["C", "2i", 0.0637, 0.8835, 0.733], ["C", "2i", 0.071, 0.7519, 0.7759], ["C", "2i", 0.0858, 0.4113, 0.4013], ["C", "2i", 0.0914, 0.2788, 0.4415], ["C", "2i", 0.1539, 0.7647, 0.8899], ["C", "2i", 0.204, 0.8885, 0.9711], ["C", "2i", 0.2172, 0.3564, 0.9281], ["C", "2i", 0.2466, 0.6132, 0.0122], ["C", "2i", 0.2619, 0.4704, 0.019], ["C", "2i", 0.2817, 0.8779, 0.079], ["C", "2i", 0.298, 0.7388, 0.0996], ["C", "2i", 0.318, 0.8183, 0.295], ["C", "2i", 0.349, 0.0121, 0.1679], ["C", "2i", 0.3769, 0.7224, 0.2119], ["C", "2i", 0.376, 0.985, 0.2754], ["C", "2i", 0.396, 0.1673, 0.1493], ["C", "2i", 0.4493, 0.112, 0.3601], ["C", "2i", 0.4715, 0.2932, 0.2351], ["C", "2i", 0.4976, 0.2656, 0.3407], ["H", "2i", 0.0082, 0.5037, 0.7385], ["H", "2i", 0.0222, 0.0293, 0.408], ["H", "2i", 0.1196, 0.9992, 0.7831], ["H", "2i", 0.1434, 0.5254, 0.4534], ["H", "2i", 0.1802, 0.9926, 0.9528], ["H", "2i", 0.1521, 0.7652, 0.289], ["H", "2i", 0.3175, 0.5986, 0.2219], ["H", "2i", 0.3142, 0.4452, 0.0964], ["H", "2i", 0.3807, 0.1904, 0.067], ["H", "2i", 0.3898, 0.8166, 0.3768], ["H", "2i", 0.4451, 0.6361, 0.5925], ["H", "2i", 0.4567, 0.2376, 0.7754], ["H", "2i", 0.4674, 0.0898, 0.4426], ["H", "2i", 0.4835, 0.5862, 0.78], ["O", "2i", 0.1786, 0.6317, 0.9107], ["N", "2i", 0.1814, 0.2597, 0.8528], ["Br", "2i", 0.2038, 0.2976, 0.5902]], "relaxed_in": "r²SCAN+rVV10", "starting_structure": "a measured one from the Crystallography Open Database"}, "values": {"r²SCAN_gap_without_the_coupling_eV": 1.72, "r²SCAN_gap_with_the_coupling_eV": 1.72, "valence_top_at": "near k = (0.08, 0.25, 0.12)", "conduction_bottom_at": "zone-boundary point k = (0.5, 0, 0)", "valence_spin_splitting_meV": 0, "valence_spin_splitting_coefficient_α_eV_Å": 0, "conduction_spin_splitting_meV": 0, "conduction_spin_splitting_coefficient_α_eV_Å": 0}, "ground_state": {"method": "r²SCAN+rVV10", "program": "dft", "energy_above_hull_meV_per_atom": 256, "magnetic_order": "none"}, "notes_on_the_results": {"notes": ["Without the coupling, neither edge is a threefold level that lies clear of the other bands, so no split-off energy is given.", "The remaining notes are on the crystal's structure and ground state.", "In our tests on crystals of molecules, so narrow a gap in r²SCAN+rVV10 was typically 25 to 40% narrower than HSE06's, which may itself be too narrow."]}, "run_times": {"this_property": ["r²SCAN single point, 2 runs (76 atoms): 11 s (18 k-points) and 27 s (60 k-points) on 16 vCPUs (AMD EPYC).", "r²SCAN single point with band energies, 2 runs (76 atoms, 18 k-points): 29 s (bands at 64 k-points) and 30 s (bands at 45 k-points) on 16 vCPUs.", "r²SCAN+SOC single point with band energies (76 atoms, 18 k-points, with a search for the band edges over many further k-points): 37 s on 16 vCPUs (AMD EPYC).", "Together these used 36 vCPU-minutes."]}}